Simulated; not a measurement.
{"formula": "Gd4GeO8", "space_group": "Pnma", "property": "surface energy and band edges", "of": {"face": "(1 1 0)", "termination": "Gd, with O at 0.11 Å, O at 0.41 Å, O at 0.55 Å, 2 O at 0.69 Å, Gd at 0.85 Å, GdO at 0.95 Å, Ge at 1.09 Å, GdO at 1.33 Å, O at 1.45 Å, O at 1.66 Å, GdO at 1.78 Å, Ge at 2.02 Å, GdO at 2.15 Å, Gd at 2.26 Å, 2 O at 2.42 Å, O at 2.56 Å, O at 2.70 Å, O at 3.00 Å, Gd at 3.11 Å, Gd at 3.36 Å, O at 3.47 Å, O at 3.77 Å, O at 3.91 Å, 2 O at 4.05 Å and Gd at 4.21 Å beneath it as cut"}, "method": {"name": "r²SCAN on a slab, with HSE06 for the band edges that are marked so", "program": "dft", "known_error": "Magnets with a gap are untested, and on ten faces of other crystals ionisation energies were on average 0.8 eV too low in r²SCAN and 0.4 eV off in HSE06, and up to 1.7 and 1.1 too low."}, "notes": ["The slab was started in the crystal's magnetic order, and no other was tried at the face.", "The band edges are the crystal's own, and leave out the face's states in the gap.", "The moments are sizes, for each element's outermost atoms, however deep those lie. Each is within a sphere whose radius is about 0.4 of its atom's shortest bond, so a change in that bond at the face changes the value by that alone.", "The cut breaks 18.3 Gd–O (2.27 to 3.07 Å) bonds per nm², for the two new faces together.", "The slab's atoms weren't shaken in DFT, so any distortion that orders the orbitals at the face may have been missed. In our tests with a U on six faces whose ions have a choice of orbitals, shaking lowered two surface energies, by 12 and 23%.", "The slab is bare and stoichiometric. A learned potential (PET-OMat, with Tb for Gd) chose its cut and starting positions, from which r²SCAN relaxed it, with its middle held. A reconstruction may have been missed.", "The remaining notes are on the crystal's structure and ground state.", "The gap in r²SCAN is typically 20 to 30% too narrow, by our tests.", "r²SCAN can choose the wrong magnetic order, or give one to a crystal that really has none."], "caution": "The crystal's structure or ground state is in some doubt; see the notes after the results.", "values": {"surface_energy_J_per_m2": 1.36, "ionisation_energy_eV": 4.43, "electron_affinity_eV": 0.6, "ionisation_energy_hse06_eV": 5.1, "electron_affinity_hse06_eV": 0.16, "gap_at_face_eV": 1.9, "filled_surface_states_above_valence_top_eV": 0.3, "empty_surface_states_below_conduction_bottom_eV": 1.64, "tensile_surface_stress_averaged_over_directions_N_per_m": 0.0, "outer_atoms_move_out_from_slab_middle_A": {"Gd": -0.12}, "moment_within_spheres_of_topmost_atoms_μB": {"Gd": 6.77}, "their_moment_within_spheres_in_the_crystal_μB": {"Gd": 6.86}}, "structure": {"cell": {"a": 18.364, "b": 7.23, "c": 5.525}, "sites": [["Gd", "4c", 0.0191, 0.25, 0.0235], ["Gd", "4c", 0.216, 0.25, 0.0287], ["Gd", "8d", 0.0986, 0.0059, 0.5285], ["Ge", "4c", 0.3191, 0.25, 0.4909], ["O", "4c", 0.1206, 0.25, 0.274], ["O", "4c", 0.122, 0.25, 0.774], ["O", "4c", 0.3358, 0.25, 0.807], ["O", "4c", 0.3993, 0.25, 0.3126], ["O", "8d", 0.0086, 0.5241, 0.259], ["O", "8d", 0.2277, 0.5578, 0.8722]], "relaxed_in": "r²SCAN", "starting_structure": "a guess, made by putting other elements into another crystal's structure, and relaxing or resizing it with learned potentials", "slab": {"atoms": 156, "thickness_A": 20.2, "surface_cell": {"a": 5.52, "b": 19.74, "gamma": 90.0}}}, "ground_state": {"method": "r²SCAN", "program": "dft", "energy_above_hull_meV_per_atom": 0, "magnetic_order": "antiferromagnetic", "kind_of_order_is_decided_in_this_method": false}, "notes_on_the_results": {"notes": ["The remaining notes are on the crystal's structure and ground state.", "The magnetic order is undecided, since the lowest states are too close to rank with confidence."]}, "run_times": {"this_property": ["The learned potential PET-OMat, first guess at the structure, which DFT may not use (52 atoms): 9 s on 4 vCPUs (Intel Xeon).", "The learned potential PET-OMat, screening and relaxations of candidate slabs, 6 runs: from 9 s (at most 96 atoms) to 19 min (at most 194 atoms, 11 faces) on 16 vCPUs (AMD EPYC), summing to 29 min.", "r²SCAN relaxation in a fixed cell, 7 runs (spin-polarised, cell with vacuum): from 74 s (52 atoms, 9 k-points, 7 steps) to 6.7 min (156 atoms, 3 k-points, 7 steps) on 16 vCPUs (AMD EPYC), summing to 26 min.", "r²SCAN single point, 13 runs (spin-polarised): from 31 s (52 atoms, 6 k-points, cell with vacuum) to 8.7 min (156 atoms, 8 k-points, cell with vacuum) on 16 vCPUs, summing to 39 min.", "r²SCAN single point with band energies, 5 runs (spin-polarised): from 24 s (52 atoms, 8 k-points, bands at 1 k-point) to 18 min (156 atoms, 8 k-points, bands at 14 k-points, cell with vacuum) on 16 vCPUs, summing to 45 min.", "HSE06 single point (52 atoms, 8 k-points, spin-polarised): 2.3 min on 32 vCPUs (AMD EPYC).", "HSE06 single point, 3 runs (spin-polarised, cell with vacuum): from 2.8 min (52 atoms, 6 k-points) to 12 min (104 atoms, 3 k-points) on 16 vCPUs, summing to 23 min.", "Together these used 44 vCPU-hours.", "These runs were for 4 cuts of its faces together."]}}